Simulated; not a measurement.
{"property": "migration barrier of a dopant or an impurity", "host": "MgO", "host_structure": "rock-salt", "guest": "B", "defect": "interstitial B", "charge": 3, "unpaired_electrons": 0, "choice_of_charge": "A rough first look in r²SCAN tried the charges +3, +1 and −1. This one was taken as the lowest of those over part of the gap. It needn't be the stable one at a given Fermi level.", "definition": "The highest point of the lowest path that was found on which the guest can travel without end in at least one direction, counted from the defect's lowest form (a form is a relaxed local minimum), at a fixed charge and spin. As for diffusion in equilibrium, the path needn't pass through that form, though a guest that starts there has to get out of it first. The guest may take a host atom's site while that atom stays beside it (within 3.3 Å for the lowest form, unless the path has a lower one, and about 4.7 Å on the way, or 0.3 Å more in the larger cell). It leaves out the energy to form the defect, and any trapping at others.", "method": "Plane-wave PAW DFT in our DFT code, on the host's r²SCAN lattice, with the supercell fixed and all atoms free. Forms were relaxed from many starts and joined by climbing-image elastic bands, in r²SCAN at 420 eV, in 128 sites with one mean-value k-point. The search then went on from its low forms and hops in 250 sites with the Γ point. In all it took 47 relaxations and 20 bands in r²SCAN. r²SCAN's barrier is from single points on the deciding structures, at 520 eV with one mean-value k-point. HSE06's adds to each of those the change from r²SCAN to HSE06 in the 128-site cell, where both relaxed the forms and the bands. HSE06 had no search of its own. The barrier has no spin polarisation. Single points at 420 eV, with the searches' k-points, then tested the lowest form and the highest saddle against r²SCAN's triplet and, if that lay under 2.5 eV above, against a start with opposite spins. Warnings about magnetism can come from those. A charged cell has a uniform background, and no correction, which would nearly cancel in a barrier. There is no zero-point, thermal, spin–orbit or added dispersion term.", "known_errors": "Against measured barriers of interstitials, r²SCAN missed 13 in covalent semiconductors, mostly silicon, by 0.11 eV on average (at worst 0.75 too low); 5 of H, Li and He in TiO₂, SnO₂ and In₂O₃ by 0.42 eV on average (at worst 1.15 too low); and 10 loosely measured ones, most in nitrides, by 0.43 eV on average (at worst 1.15 too low). HSE06 did about as well. None was of a halogen or in HfO₂, ZrO₂ or Al₂O₃, and a measured barrier can include trapping or be along a harder direction. The search can miss a lower form or path. A second one, with other random starts and twice the effort, moved 3 of 97 barriers by over 0.1 eV. VASP, on the same structures, came within 0.02 eV of 18 r²SCAN barriers of closed-shell defects in hosts with a gap, on average, and 0.11 at worst.", "migration_barrier_eV": {"r2SCAN": 2.61, "HSE06": 2.61}, "r2SCAN_barrier_is_for_travel": "in all three dimensions", "directions": {"about": "These are r²SCAN's as relaxed, and those by extent count from form A. Directions and planes are in the conventional cell, and stand for their equivalents, which together may span more dimensions than one path does. All but the lowest had a lighter search, and so are upper bounds.", "r2SCAN_barriers_by_extent_of_travel_eV": {"in all three dimensions": 2.6}}, "path": {"about": "Structures and energies here are r²SCAN's as relaxed, before the final single points, and energies count from form A. A letter stands for all of a form's copies by symmetry, and a hop may be taken either way. Up to five of the lowest forms are listed, with those on the path. Other atoms than those named may lie well off their sites.", "forms": {"A": {"r2SCAN_energy_eV": 0.0, "is": "B between the sites. Nearest to the guest are 4 O at 1.49 Å."}}, "hops": [{"hop": 1, "between": ["A", "A"], "largest_moves": "B by 2.1 Å", "r2SCAN_energies_along_it_eV": [0.0, 0.55, 1.2, 2.32, 2.6, 1.64, 0.71, 0.0], "is_the_highest": true}], "a_sequence_of_hops_that_repeats": [1], "at_the_highest_saddle": "Nearest to the guest are 3 O at 1.43 to 1.53 Å, 1 O at 1.76 Å and 1 Mg at 2.09 Å."}, "r2SCAN_as_relaxed_by_sites_in_the_supercell_eV": {"128": 2.68, "250": 2.6, "128, for the larger cell's form and saddle": 2.68}, "structures": {"about": "The cells are the host's r²SCAN ones. The atoms are those within 4.5 Å of the guest, in Å from it, as r²SCAN relaxed them. The saddle needn't lie beside the lowest form.", "space_group": "Fm-3m (225)", "conventional_cell_ang": [[4.204, 0.0, 0.0], [0.0, 4.204, 0.0], [0.0, 0.0, 4.204]], "supercell_ang": [[0.0, 10.511, 10.511], [10.511, 0.0, 10.511], [10.511, 10.511, 0.0]], "lowest_form": ["B 0.00 0.00 0.00", "O -0.86 0.86 0.86", "O -0.86 -0.86 -0.86", "O 0.86 -0.86 0.86", "O 0.86 0.86 -0.86", "Mg -1.26 1.25 -1.26", "Mg -1.25 -1.25 1.26", "Mg 1.26 1.25 1.26", "Mg 1.26 -1.26 -1.25", "O -1.05 3.18 -1.05", "O 1.05 3.18 1.05", "O -1.05 1.05 -3.18", "O -3.18 -1.05 1.05", "O 1.05 -1.05 -3.18", "O -3.18 1.05 -1.05", "O -1.05 -1.05 3.18", "O -1.05 -3.18 1.05", "O 1.05 -3.18 -1.05", "O 1.05 1.05 3.18", "O 3.18 -1.05 -1.05", "O 3.18 1.05 1.05", "Mg -1.04 3.24 1.04", "Mg 1.04 3.24 -1.04", "Mg 1.04 1.04 -3.24", "Mg -1.04 -1.05 -3.24", "Mg 3.24 1.04 -1.04", "Mg 3.24 -1.05 1.04", "Mg -1.04 1.04 3.24", "Mg -1.04 -3.24 -1.04", "Mg -3.24 1.04 1.04", "Mg 1.04 -3.24 1.04", "Mg 1.04 -1.05 3.24", "Mg -3.24 -1.05 -1.04"], "highest_saddle": ["B 0.00 0.00 0.00", "O 1.36 0.45 -0.07", "O -0.45 -1.36 -0.07", "O -0.58 0.58 1.30", "O -0.60 0.60 -1.54", "Mg -1.48 1.48 -0.13", "Mg 1.60 -1.60 -0.09", "Mg -0.71 -1.45 2.05", "Mg 1.45 0.71 2.05", "Mg -0.71 -1.42 -2.18", "Mg 1.42 0.70 -2.18", "O 1.40 -1.40 2.03", "O 1.41 -1.41 -2.18", "O -0.70 3.12 -0.07", "O -3.12 0.70 -0.07", "Mg 1.37 2.96 -0.07", "Mg -2.96 -1.37 -0.07", "Mg 3.55 0.71 -0.07", "Mg -0.71 -3.55 -0.07", "Mg -0.70 3.01 2.02", "Mg -3.01 0.70 2.02", "O 1.34 2.81 1.99", "O -2.81 -1.34 1.99", "Mg -3.00 0.69 -2.18", "Mg -0.69 3.00 -2.18", "O 1.35 2.82 -2.13", "O -2.82 -1.35 -2.13", "O 1.40 -3.54 -0.07", "O 3.54 -1.40 -0.07", "O 3.47 0.73 2.01", "O -0.73 -3.47 2.01", "O 3.47 0.73 -2.15", "O -0.73 -3.47 -2.15", "Mg 3.51 -1.39 2.06", "Mg 1.39 -3.51 2.06", "O 1.31 0.74 4.08", "O -0.74 -1.31 4.08", "Mg 1.39 -3.51 -2.20", "Mg 3.51 -1.39 -2.20", "O -2.79 2.79 1.92", "Mg -0.74 0.74 4.27", "Mg -3.13 3.13 -0.06", "O 3.43 2.81 -0.07", "O -2.81 -3.43 -0.07", "O -2.78 2.78 -2.05", "O 1.32 0.74 -4.23", "O -0.74 -1.32 -4.23"]}, "warnings_in_any_run_including_those_set_aside": {"cutoff_below_recommended": "The cutoff of 420 eV is below the recommended 500 eV.", "lost_moment": "An atom or the cell lost its initial magnetic moment."}, "run_times": ["a first look at one charge, with several r²SCAN relaxations side by side, in our DFT code (129 atoms): 262 s on 16 vCPUs (AMD EPYC).", "a stretch of the search, which is many r²SCAN relaxations and elastic bands, in our DFT code, 2 runs (129 to 251 atoms): 837 to 3,297 s each on 16 vCPUs (AMD EPYC).", "r²SCAN single point, in our DFT code, 2 runs (129 atoms): 22 to 23 s each on 16 vCPUs (AMD EPYC).", "r²SCAN single point, at the higher cutoff and on the finer mesh, in our DFT code, 2 runs (251 atoms): 50 to 71 s each on 16 vCPUs (AMD EPYC).", "relaxations in r²SCAN and then in HSE06, in our DFT code (129 atoms): 102 s on 16 vCPUs (AMD EPYC).", "elastic bands in r²SCAN and then in HSE06, with their ends' relaxations, in our DFT code (129 atoms): 533 s on 16 vCPUs (AMD EPYC).", "HSE06 single point, in our DFT code (129 atoms): 88 s on 16 vCPUs (AMD EPYC).", "r²SCAN single points that test a closed shell against spin-polarised states, in our DFT code, 3 runs (129 to 251 atoms): 60 to 137 s each on 16 vCPUs (AMD EPYC)."]}